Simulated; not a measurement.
{"material": "amorphous SiO₂/largely crystalline HfO₂ with an oxide layer of 75% B and 25% Hg", "family": "dipole layers between amorphous silica and largely crystalline hafnia", "design": {"dopant": "Hg", "codopant": "B", "share": 75}, "added_cations_1e14_per_cm2": {"B": 5.44, "Hg": 1.81}, "method": "Learned potentials made this structure. NEP89 quenched the two films, and PET-MAD relaxed them, and then, with every mass set to 25 u, melted the middle of the stack at 5000 K, held it at 3200 K for 4.5 ps, cooled it to 1400 K in 9 ps and then to 100 K, and relaxed it. r²SCAN at 500 eV (PAW, Γ point, dipole correction) then relaxed it for up to 12 steps, towards 0.12 eV/Å. Atoms tagged 0 stayed where the potentials put them, and those tagged 2 moved as one body. The undoped stacks' and crystalline oxides' values were calculated beforehand in the DFT code, with the same PAW files. A threshold shift is the vacuum step of a blank, which is the same stack with a layer of HfO₂, less this stack's.", "check_against_measurements": "This method missed its check: for six elements, differences between mean shifts were 0.32 V off, where 0.25 was allowed and predicting no change gives 0.44. That supports a large change's direction, and not its size. The other quantities are unchecked. No measured shift was compared for B. No measured shift was compared for Hg.", "limits": "There is no silicon channel, gate metal or fixed charge, and the layer was put at the interface by hand. The potentials have no explicit long-range electrostatics. PET-MAD's energies favour large dipoles more than r²SCAN's do, so it probably exaggerates differences between layers. The slab's free faces can set its gap. The melt's height is fixed by an assumed volume for each oxide, which the added thickness mostly repeats.", "note": "This is one small glass. Its step scatters from glass to glass by 0.6 to 1.2 V, depending on the layer, so only the mean of many is a prediction. A state's shares are as the DFT code divides it among the atoms, and another division would give other shares.", "zero_of_the_shifts": "The blank only adds HfO₂ to HfO₂, which should shift nothing, yet its vacuum step lies 0.26 ± 0.05 V from that of the stack with no layer, for an unknown cause. So the zero of these shifts is unsure by about that much, and those from the blank were mostly more negative than the measured ones.", "threshold_shift_of_all_cells_V": {"mean": -0.563, "standard_error": 0.1, "cells": 96, "mean_from_the_stack_with_no_layer": -0.303}, "r2SCAN": {"vacuum_step_hafnia_less_silica_eV": -1.12, "slab_gap_eV": 3.161, "highest_filled_state_shares": {"O": 0.94, "Si": 0.0, "Hf": 0.03, "B": 0.01, "Hg": 0.01}, "lowest_empty_state_shares": {"O": 0.49, "Si": 0.02, "Hf": 0.02, "B": 0.03, "Hg": 0.45}, "threshold_shift_V": -0.263, "largest_force_left_eV_per_angstrom": 1.136, "dopants": {"B": {"effective_coordination_number": 3.09, "oxygen_bond_angstrom": 1.392, "share_of_its_oxygens_on_Si": 0.38, "share_of_its_oxygens_on_Hf": 0.38}, "Hg": {"effective_coordination_number": 2.17, "oxygen_bond_angstrom": 2.08, "share_of_its_oxygens_on_Si": 0.33, "share_of_its_oxygens_on_Hf": 0.0}}, "Si_O_Si_bridges": 44, "oxygens_on_one_Si": 8, "O_O_bonds": 0}, "structure_from_the_learned_potentials": {"cell_angstrom": [10.5, 10.5, 29.0], "elements": "O O O O O O O O Si O Si O O O Si O Si O O Si O Si O O Si Si Si O O O Si O O O Si O Si O O O Si O O O O O O O O Si Si Si Si O Si O O O O Si O O Si O Si O Si O O O Si Si Hf O O Hf Hf O O O O Hf O O O O O Hf O Hf O O O O Hf O O Hf O Hf O Hf O O O O O O Hf O O O O Hf Hf Hf O Hf O O Hf O O O Hf O Hf O O O Hf Hf O O Hf O Hf O O O Hf O Hf O O B B O O O O O B O O O B Hg B B Hg O O", "tags": "0010101011011011001010000001111001010101011010001010001011110011101010112121222212122121111211212112121222112222121121221121221221221121111212111111111111111111111", "positions_angstrom": [[5.346, 7.885, 5.638], [6.791, 5.822, 6.039], [7.786, 9.723, 10.484], [0.037, 2.566, 6.854], [7.979, 7.329, 12.049], [3.437, 4.273, 8.273], [0.704, 3.352, 12.192], [1.665, 0.792, 5.886], [4.641, 9.572, 11.493], [7.412, 1.837, 10.223], [1.586, 2.216, 6.648], [7.393, 4.538, 10.219], [0.123, 8.856, 10.996], [2.336, 8.826, 7.385], [8.11, 0.538, 9.591], [1.801, 3.652, 10.024], [7.77, 0.373, 6.487], [4.191, 5.452, 6.015], [8.233, 2.925, 12.358], [1.474, 7.513, 7.861], [5.721, 3.155, 11.739], [8.383, 5.905, 6.308], [7.542, 0.557, 8.083], [5.347, 9.317, 7.835], [9.937, 8.491, 6.098], [5.214, 8.133, 8.949], [2.143, 9.734, 6.024], [1.666, 1.502, 14.001], [5.919, 8.804, 12.087], [4.214, 8.769, 10.109], [10.395, 10.479, 11.111], [5.153, 6.782, 8.034], [8.458, 3.424, 8.174], [3.246, 2.401, 12.235], [2.932, 2.97, 9.088], [5.086, 0.6, 11.299], [5.375, 6.476, 6.437], [7.672, 7.004, 16.552], [8.534, 5.994, 7.934], [3.556, 9.7, 12.67], [9.028, 3.075, 6.676], [7.255, 0.845, 13.794], [9.897, 4.653, 9.922], [8.937, 9.77, 6.188], [0.901, 5.958, 11.427], [9.098, 7.178, 5.562], [3.725, 9.862, 5.583], [1.899, 6.135, 7.081], [9.747, 0.569, 9.723], [8.52, 4.809, 9.044], [7.171, 8.362, 11.122], [2.922, 4.879, 6.842], [5.168, 9.394, 6.206], [10.449, 7.977, 7.553], [9.394, 1.639, 15.984], [0.84, 8.941, 5.319], [6.534, 7.693, 9.787], [1.279, 0.797, 11.442], [9.387, 0.436, 12.313], [1.674, 2.036, 12.462], [6.382, 10.398, 5.773], [2.355, 1.893, 8.035], [1.144, 7.538, 11.035], [4.185, 2.341, 9.797], [7.216, 3.166, 11.101], [8.192, 1.866, 5.979], [4.554, 2.112, 11.34], [2.261, 3.598, 6.051], [1.666, 7.392, 9.479], [8.988, 4.465, 5.824], [0.674, 4.424, 10.905], [8.593, 1.555, 13.166], [3.918, 2.422, 23.255], [8.886, 7.563, 19.588], [2.628, 4.175, 23.625], [7.349, 7.833, 18.329], [1.252, 4.174, 22.156], [0.13, 9.424, 21.859], [7.91, 5.917, 21.665], [7.904, 9.419, 21.664], [5.381, 1.309, 17.479], [3.914, 9.422, 23.256], [3.396, 8.285, 16.828], [5.383, 5.923, 21.858], [5.068, 7.672, 23.677], [8.812, 4.573, 19.432], [2.656, 9.422, 21.673], [4.327, 10.047, 16.685], [5.382, 4.111, 19.971], [1.756, 4.088, 18.241], [8.496, 9.407, 17.962], [7.874, 7.671, 23.617], [8.818, 0.613, 19.619], [3.557, 7.663, 19.607], [1.251, 7.675, 22.157], [5.339, 5.799, 14.729], [2.623, 0.672, 23.627], [4.6, 9.324, 19.852], [0.911, 7.718, 20.079], [3.92, 5.922, 23.253], [0.976, 0.37, 20.003], [6.503, 4.174, 22.15], [5.823, 0.596, 20.04], [10.315, 7.675, 23.681], [5.07, 4.173, 23.678], [2.626, 7.675, 23.629], [0.365, 2.498, 18.645], [1.042, 4.461, 20.116], [9.163, 9.422, 23.248], [2.66, 5.926, 21.672], [0.132, 2.424, 21.859], [5.379, 9.424, 21.86], [5.841, 9.302, 18.127], [9.164, 2.423, 23.249], [7.226, 0.509, 18.199], [1.521, 0.854, 18.121], [5.066, 0.673, 23.68], [4.99, 2.294, 19.176], [7.873, 0.675, 23.613], [10.313, 0.673, 23.677], [2.09, 7.578, 18.197], [1.313, 3.974, 16.321], [7.876, 4.175, 23.626], [6.125, 6.0, 17.924], [6.496, 0.674, 22.148], [7.906, 2.431, 21.665], [10.03, 9.383, 19.532], [0.135, 5.925, 21.864], [10.317, 4.172, 23.679], [3.429, 10.381, 18.623], [1.249, 0.674, 22.155], [9.164, 5.921, 23.251], [0.896, 9.255, 18.028], [1.76, 9.611, 14.119], [6.498, 7.674, 22.147], [2.055, 7.968, 12.316], [4.812, 5.939, 19.473], [6.058, 7.666, 20.042], [5.87, 10.204, 15.369], [2.658, 2.42, 21.673], [10.145, 5.961, 19.754], [5.38, 2.424, 21.86], [9.094, 2.647, 19.678], [0.701, 6.06, 18.037], [9.099, 3.021, 16.754], [7.038, 5.837, 16.84], [6.951, 0.432, 15.061], [3.266, 5.497, 18.318], [7.238, 2.429, 18.836], [1.328, 5.788, 14.765], [2.657, 0.466, 15.927], [7.493, 4.632, 16.429], [2.402, 9.082, 13.034], [0.057, 0.816, 16.647], [9.748, 5.006, 15.591], [7.874, 0.822, 16.117], [0.66, 4.905, 15.551], [6.616, 6.554, 13.402], [2.018, 0.371, 14.695], [8.81, 4.266, 16.233], [3.338, 5.809, 14.677], [9.514, 1.968, 14.417], [3.047, 2.504, 18.5]]}, "structure_after_r2SCAN": {"cell_angstrom": [10.5, 10.5, 29.0], "elements": "O O O O O O O O Si O Si O O O Si O Si O O Si O Si O O Si Si Si O O O Si O O O Si O Si O O O Si O O O O O O O O Si Si Si Si O Si O O O O Si O O Si O Si O Si O O O Si Si Hf O O Hf Hf O O O O Hf O O O O O Hf O Hf O O O O Hf O O Hf O Hf O Hf O O O O O O Hf O O O O Hf Hf Hf O Hf O O Hf O O O Hf O Hf O O O Hf Hf O O Hf O Hf O O O Hf O Hf O O B B O O O O O B O O O B Hg B B Hg O O", "tags": "0010101011011011001010000001111001010101011010001010001011110011101010112121222212122121111211212112121222112222121121221121221221221121111212111111111111111111111", "positions_angstrom": [[5.346, 7.885, 5.638], [6.791, 5.822, 6.039], [7.866, 9.754, 10.46], [0.037, 2.566, 6.854], [8.178, 7.38, 11.923], [3.437, 4.273, 8.273], [0.715, 3.362, 12.158], [1.665, 0.792, 5.886], [4.708, 9.503, 11.561], [7.423, 1.838, 10.21], [1.586, 2.216, 6.648], [7.332, 4.574, 10.149], [0.182, 8.911, 10.933], [2.336, 8.826, 7.385], [8.157, 0.564, 9.563], [1.797, 3.674, 10.002], [7.77, 0.373, 6.487], [4.191, 5.452, 6.015], [8.317, 3.087, 12.206], [1.474, 7.513, 7.861], [5.74, 3.129, 11.719], [8.383, 5.905, 6.308], [7.542, 0.557, 8.083], [5.347, 9.317, 7.835], [9.937, 8.491, 6.098], [5.214, 8.133, 8.949], [2.143, 9.734, 6.024], [1.637, 1.469, 13.885], [6.046, 8.775, 12.075], [4.256, 8.732, 10.161], [10.492, 10.539, 10.997], [5.153, 6.782, 8.034], [8.458, 3.424, 8.174], [3.272, 2.454, 12.233], [2.932, 2.97, 9.088], [5.03, 0.56, 11.357], [5.375, 6.476, 6.437], [7.596, 7.101, 15.956], [8.534, 5.994, 7.934], [3.703, 9.499, 12.825], [9.028, 3.075, 6.676], [7.36, 0.989, 13.558], [9.876, 4.635, 9.924], [8.937, 9.77, 6.188], [0.85, 5.979, 11.398], [9.098, 7.178, 5.562], [3.725, 9.862, 5.583], [1.899, 6.135, 7.081], [9.798, 0.607, 9.619], [8.52, 4.809, 9.044], [7.264, 8.381, 11.053], [2.922, 4.879, 6.842], [5.168, 9.394, 6.206], [10.449, 7.977, 7.553], [9.531, 1.767, 15.759], [0.84, 8.941, 5.319], [6.584, 7.733, 9.735], [1.391, 0.847, 11.292], [9.513, 0.574, 12.183], [1.703, 2.057, 12.383], [6.382, 10.398, 5.773], [2.355, 1.893, 8.035], [1.141, 7.547, 10.997], [4.18, 2.328, 9.801], [7.205, 3.202, 11.03], [8.192, 1.866, 5.979], [4.561, 2.092, 11.34], [2.261, 3.598, 6.051], [1.686, 7.371, 9.462], [8.988, 4.465, 5.824], [0.667, 4.438, 10.888], [8.703, 1.715, 12.985], [4.045, 2.345, 22.854], [9.029, 7.457, 19.115], [2.756, 4.098, 23.224], [7.477, 7.718, 17.843], [1.38, 4.097, 21.755], [0.257, 9.347, 21.458], [8.037, 5.84, 21.264], [8.032, 9.342, 21.263], [5.503, 1.23, 17.132], [4.042, 9.345, 22.855], [3.565, 8.187, 16.386], [5.51, 5.846, 21.457], [5.196, 7.595, 23.276], [8.954, 4.494, 19.096], [2.784, 9.345, 21.272], [4.492, 9.976, 16.326], [5.553, 4.068, 19.586], [1.948, 3.976, 17.913], [8.607, 9.33, 17.559], [8.002, 7.594, 23.216], [8.966, 0.538, 19.222], [3.69, 7.565, 19.157], [1.379, 7.598, 21.756], [5.848, 5.86, 14.934], [2.751, 0.595, 23.226], [4.73, 9.21, 19.468], [1.05, 7.649, 19.669], [4.047, 5.845, 22.852], [1.116, 0.255, 19.609], [6.631, 4.096, 21.75], [5.957, 0.494, 19.655], [10.442, 7.598, 23.28], [5.198, 4.096, 23.277], [2.754, 7.598, 23.228], [0.566, 2.416, 18.312], [1.204, 4.394, 19.737], [9.29, 9.345, 22.847], [2.787, 5.849, 21.271], [0.26, 2.347, 21.458], [5.506, 9.347, 21.46], [5.96, 9.201, 17.729], [9.292, 2.346, 22.848], [7.342, 0.41, 17.857], [1.693, 0.773, 17.762], [5.193, 0.596, 23.279], [5.183, 2.24, 18.834], [8.0, 0.598, 23.212], [10.44, 0.596, 23.276], [2.198, 7.504, 17.763], [1.492, 3.932, 15.985], [8.003, 4.098, 23.225], [6.24, 5.941, 17.468], [6.623, 0.597, 21.747], [8.034, 2.354, 21.264], [10.148, 9.292, 19.103], [0.263, 5.848, 21.463], [10.445, 4.094, 23.278], [3.561, 10.244, 18.233], [1.377, 0.597, 21.754], [9.292, 5.844, 22.85], [1.012, 9.168, 17.599], [1.673, 9.594, 13.962], [6.626, 7.597, 21.746], [2.109, 7.939, 12.226], [4.993, 5.875, 19.022], [6.207, 7.583, 19.626], [6.093, 10.185, 15.082], [2.785, 2.343, 21.272], [10.288, 5.886, 19.376], [5.508, 2.347, 21.459], [9.244, 2.58, 19.266], [0.856, 5.957, 17.678], [9.288, 3.153, 16.56], [6.908, 5.874, 16.092], [7.114, 0.506, 14.806], [3.453, 5.392, 17.865], [7.359, 2.346, 18.473], [1.711, 6.055, 14.939], [2.749, 0.404, 15.7], [7.676, 4.7, 15.886], [2.441, 8.999, 13.011], [0.169, 0.832, 16.317], [9.993, 5.087, 15.272], [8.026, 0.918, 15.853], [0.906, 5.003, 15.388], [7.06, 6.663, 13.488], [1.994, 0.328, 14.543], [8.995, 4.37, 15.89], [3.76, 5.941, 15.035], [9.605, 2.182, 14.217], [3.231, 2.41, 18.16]]}, "run_times": ["melt and quench of 2 cells with the learned potential PET-MAD, 64 runs (163 atoms): 2,008 to 6,392 s each on 4 vCPUs (AMD EPYC, Intel Xeon).", "r²SCAN relaxation, 120 runs (163 atoms): 135 to 1,587 s each on 16 vCPUs (AMD EPYC, Intel Xeon).", "HSE06 single point, 3 runs (163 atoms): 745 to 1,022 s each on 16 vCPUs (Intel Xeon)."]}